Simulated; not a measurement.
{"formula": "TbErGeBr2", "space_group": "P3m1", "property": "refractive index and optical absorption", "method": {"name": "r²SCAN+rVV10 by independent particles, moved to HSE06's gap, without excitons, local fields, phonons or spin–orbit coupling", "program": "our DFT code", "known_error": "We have no test with 4f electrons held in the core, and in our tests on 54 other crystals with direct gaps over 1.2 eV, it missed the refractive index measured below the gap by 3% on average."}, "notes": ["Local fields would lower the index and the absorption most for light polarised perpendicular to its layers. In our tests on four layered semiconductors, that index less the one within the layers was 0.2 to 0.6 too high, so a large birefringence may be half the real one, and a small one many times too small or of the wrong sign. The 4f electrons of Tb and Er are held in the core, so every transition from or to them is missing, and the real crystal can absorb light below these onsets.", "The onsets share the error of HSE06's gap. In our tests on six semiconductors with 4f electrons in the core, HSE06's gap was narrower than the measured one, mostly an edge of absorption, by 0.35 eV on average and by up to 0.6.", "The remaining notes are on the crystal's structure and ground state.", "Tb and Er are calculated as trivalent, with their 4f electrons held in the core, so those moments and levels are left out. Their PAW files are pslibrary's, regenerated with an added f projector that was set by agreement with VASP."], "caution": "The crystal's structure or ground state is in some doubt; see the notes after the results.", "values": {"refractive_index_at_long_wavelengths": 3.41, "electronic_permittivity": 11.6, "refractive_index_at_589_nm": 2.52, "refractive_index_at_589_nm_by_polarisation": {"across c": 2.4, "along c": 3.11}, "birefringence_at_long_wavelengths": 1.047, "birefringence_at_589_nm": 0.708, "abbe_number": null, "onset_of_direct_absorption_at_1_per_μm_eV": 0.89, "onset_above_band_gap_eV": 0.47, "onset_of_direct_absorption_at_10_per_μm_eV": 0.95, "direct_absorption_at_589_nm_per_μm": 31, "efficiency_of_an_ideal_solar_cell_0.5_μm_thick_by_direct_absorption_percent": 7.8}, "structure": {"cell": {"a": 4.094, "c": 9.764}, "sites": [["Tb", "1a", 0, 0, 0], ["Er", "1b", "1/3", "2/3", 0.3231], ["Ge", "1c", "2/3", "1/3", 0.1639], ["Br", "1a", 0, 0, 0.4992], ["Br", "1b", "1/3", "2/3", 0.8191]], "relaxed_in": "r²SCAN+rVV10", "starting_structure": "a calculated one from the Open Quantum Materials Database"}, "ground_state": {"method": "r²SCAN+rVV10", "program": "our DFT code", "energy_above_hull_meV_per_atom": 1, "magnetic_order_without_4f_moments": "none"}, "notes_on_the_results": {"notes": ["Every transition is moved up by 0.24 eV, which makes the least direct gap 0.89 eV, as in HSE06. The band gap in HSE06 is 0.41 eV, and without phonons nothing is absorbed between the two.", "The transition across r²SCAN+rVV10's least direct gap, at M, is allowed: its Kane energy 2|p|²/m is 1.61 eV, as a mean over polarisations (2.4 across c and 0.00 along c).", "Some polarisation reaches 1 per μm at 0.89 eV, and at 1.54 eV all of them do, a spread of 0.65 eV. By axis, it is first reached at 0.89 eV across c and 1.54 eV along c.", "Up to 8 eV, the mean ε₂, smoothed by 0.1 eV, has peaks of 14 at 1.1 eV, 6.5 at 5.4 eV and 8.0 at 7.2 eV.", "Light of 589 nm lies above the direct gap, so the index there is the real part of a complex one, which we haven't tested and which can change fast with the wavelength. The mean index doesn't rise from 656 nm to 486, where it is 2.59 and 2.04, so it has no Abbe number.", "Sunlight (AM1.5G) offers 66.8 mA/cm² above the band gap of 0.41 eV, of which a film 500 nm thick on a mirror, with no reflection at its front, absorbs 52.1 by direct transitions. With only the radiative loss of a perfect absorber with that gap, a film's efficiency would be 7.8%.", "The remaining notes are on the crystal's structure and ground state.", "In r²SCAN+rVV10, a gap as narrow as this crystal's is often half the real one, or less."]}, "run_times": {"this_property": ["Our DFT code, HSE06 single point with band energies, 2 runs (5 atoms, 144 k-points): 76 s (bands at 6 k-points) and 92 s (bands at 2 k-points) on 16 vCPUs.", "Our DFT code, r²SCAN+rVV10 single point with independent-particle optics (5 atoms, 243 k-points, 61 bands, k·p interpolation between the k-points): 41 s on 4 vCPUs (Intel Xeon).", "Our DFT code, r²SCAN+rVV10 single point with independent-particle optics (5 atoms, 243 k-points, 1 k-point for the optics, 19 empty bands): 29 s on 4 vCPUs (Intel Xeon).", "Together these used 49 vCPU-minutes."]}}